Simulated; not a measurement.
{"formula": "ZrNbO4", "space_group": "P2_1/c", "property": "phonon spectrum", "method": {"name": "harmonic phonons by finite displacements in r²SCAN", "program": "Our DFT code for the forces and phonopy 4.13 for the interpolation, with our own scripts for the force constants and sums", "known_error": "In our tests of r²SCAN, 11 of 136 crystals with a measured structure had an imaginary mode, and in 7 crystals whose lowest mode was at 20i to 73i cm⁻¹, VASP's lay within 9 cm⁻¹ of it."}, "notes": ["The force constants are from frozen waves at 8 distinct wavevectors, on a superlattice that is at least 9 Å across.", "The electrons are smeared by 0.15 eV, which weakens any anomaly that comes from the Fermi surface.", "The zone's boundary is listed only where a wave doubles the cell.", "The k-points can move a metal's low modes far: in our tests a denser mesh raised one by half in one metal, and made a large imaginary one real in another.", "The spectrum is that of this magnetic state, and weak moments that the real metal lacks could hide an instability.", "The dispersion's lines are in the reciprocal axes of the conventional cell, and run from Γ up to the wave that doubles the primitive cell. A point with * is interpolated, which is least sure for the lowest branches, and can make a real mode imaginary. On a superlattice under 10 Å across, a low mode with * can be off by half or more, as one was in our test of HfVGe.", "A negative frequency is an imaginary one.", "Wavevectors q are in the reciprocal axes of the conventional cell.", "The remaining notes are on the crystal's structure and ground state.", "Without a U, r²SCAN can turn an insulating oxide or halide with moments into a metal.", "r²SCAN can give a metal moments that are too large, or that the real one lacks, and can choose the wrong order."], "caution": "Some of these results are doubtful; see the notes after them.", "structure": {"cell": {"a": 5.784, "b": 4.821, "c": 5.814, "beta": 112.94}, "sites": [["Zr", "2a", 0, 0, 0], ["Nb", "2d", 0.5, 0, 0.5], ["O", "4e", 0.1521, 0.1938, 0.3492], ["O", "4e", 0.3557, 0.7083, 0.6515]], "relaxed_in": "r²SCAN", "starting_structure": "a calculated one from the Alexandria database"}, "values": {"has_imaginary_modes": true, "most_imaginary_frequency_cm-1": -68, "most_imaginary_at": "q = (1/2, 1/2, 1/2)", "highest_frequency_cm-1": 718, "optical_frequencies_at_gamma_cm-1": [-55, -18, 84, 110, 117, 124, 128, 153, 184, 191, 216, 229, 238, 281, 305, 306, 325, 334, 340, 357, 375, 393, 410, 448, 450, 452, 468, 498, 501, 531, 590, 651, 711], "frequencies_at_zone_boundary_cm-1": {"q = (1/2, 1/2, 1/2)": [-68, -68, 51, 51, 98, 98, 110, 110, 169, 169, 218, 218, 228, 228, 263, 263, 265, 265, 328, 328, 351, 351, 352, 352, 369, 369, 451, 451, 457, 457, 503, 503, 576, 576, 675, 675], "q = (0, 1/2, 0)": [-56, -56, 71, 71, 100, 100, 154, 154, 211, 211, 218, 218, 223, 223, 232, 232, 273, 273, 289, 289, 312, 312, 346, 346, 393, 393, 440, 440, 488, 488, 511, 511, 581, 581, 683, 683], "q = (1/2, 0, 1/2)": [-47, -47, 79, 79, 136, 136, 156, 156, 201, 201, 218, 218, 228, 228, 256, 256, 281, 281, 283, 283, 326, 326, 355, 355, 390, 390, 449, 449, 494, 494, 513, 513, 581, 581, 684, 684], "q = (0, 0, 1/2)": [70, 70, 77, 77, 100, 100, 140, 140, 166, 166, 193, 193, 208, 208, 236, 236, 267, 267, 284, 284, 322, 322, 357, 357, 385, 385, 448, 448, 485, 485, 516, 516, 566, 566, 686, 686], "q = (1/2, 1/2, 0)": [72, 72, 77, 77, 93, 93, 164, 164, 170, 170, 210, 210, 225, 225, 244, 244, 262, 262, 289, 289, 323, 323, 353, 353, 383, 383, 419, 419, 487, 487, 512, 512, 592, 592, 672, 672], "q = (1/2, 0, 0)": [80, 82, 88, 98, 139, 154, 155, 172, 177, 184, 196, 198, 204, 211, 217, 233, 255, 259, 271, 292, 332, 334, 345, 352, 380, 414, 426, 464, 476, 488, 496, 498, 541, 595, 646, 697], "q = (0, 1/2, 1/2)": [81, 81, 90, 90, 152, 152, 167, 167, 186, 186, 203, 203, 214, 214, 242, 242, 255, 255, 296, 296, 303, 303, 325, 325, 394, 394, 446, 446, 470, 470, 499, 499, 566, 566, 676, 676]}, "dispersion_cm-1": {"(ζ, 0, 0)": {"ζ = 0": [-55, -18, 0, 0, 0, 84, 110, 117, 124, 128, 153, 184, 191, 216, 229, 238, 281, 305, 306, 325, 334, 340, 357, 375, 393, 410, 448, 450, 452, 468, 497, 501, 531, 590, 651, 711], "ζ = 1/4*": [48, 52, 81, 97, 108, 111, 120, 144, 152, 163, 166, 191, 199, 202, 215, 250, 280, 285, 302, 302, 314, 338, 340, 366, 397, 420, 430, 459, 465, 474, 497, 497, 535, 593, 650, 705], "ζ = 1/2": [80, 82, 88, 98, 139, 154, 155, 172, 177, 184, 196, 198, 204, 211, 217, 233, 255, 259, 271, 292, 332, 334, 345, 352, 380, 414, 426, 464, 476, 488, 496, 498, 541, 595, 646, 697]}, "(0, ζ, 0)": {"ζ = 0": [-55, -18, 0, 0, 0, 84, 110, 117, 124, 128, 153, 184, 191, 216, 229, 238, 281, 305, 306, 325, 334, 340, 357, 375, 393, 410, 448, 450, 452, 468, 497, 501, 531, 590, 651, 711], "ζ = 1/4*": [17, 30, 70, 98, 98, 116, 124, 130, 152, 153, 157, 178, 201, 221, 253, 257, 275, 278, 298, 311, 322, 331, 363, 364, 368, 413, 442, 443, 472, 479, 503, 526, 536, 584, 648, 718], "ζ = 1/2": [-56, -56, 71, 71, 100, 100, 154, 154, 211, 211, 218, 218, 223, 223, 232, 232, 273, 273, 289, 289, 312, 312, 346, 346, 393, 393, 440, 440, 488, 488, 511, 511, 581, 581, 683, 683]}, "(0, 0, ζ)": {"ζ = 0": [-55, -18, 0, 0, 0, 84, 110, 117, 124, 128, 153, 184, 191, 216, 229, 238, 281, 305, 306, 325, 334, 340, 357, 375, 393, 410, 448, 450, 452, 468, 497, 501, 531, 590, 651, 711], "ζ = 1/4*": [49, 58, 64, 85, 94, 111, 124, 136, 144, 146, 147, 156, 172, 216, 227, 260, 283, 289, 290, 312, 319, 334, 347, 363, 395, 417, 438, 442, 478, 481, 505, 508, 534, 587, 660, 708], "ζ = 1/2": [70, 70, 77, 77, 100, 100, 140, 140, 166, 166, 193, 193, 208, 208, 236, 236, 267, 267, 284, 284, 322, 322, 357, 357, 385, 385, 448, 448, 485, 485, 516, 516, 566, 566, 686, 686]}}, "density_of_states": {"bin_width_cm-1": 40, "percent_of_modes": [1, 4, 8, 7, 9, 8, 10, 8, 8, 5, 4, 6, 7, 2, 4, 0, 3, 3], "percent_imaginary": 1.3}, "mean_frequency_cm-1": null, "zero_point_energy_meV_per_atom": null, "vibrational_entropy_J_per_K_mol_atoms": null, "isochoric_heat_capacity_J_per_K_mol_atoms": null}, "ground_state": {"method": "r²SCAN", "program": "our DFT code", "energy_above_hull_meV_per_atom": 99, "magnetic_order": "antiferromagnetic"}, "notes_on_the_results": {"notes": ["The imaginary modes weren't calculated again with more k-points, although too few can make one where the bands are steep.", "There are imaginary modes at 4 of the 8 wavevectors that were calculated. The lowest calculated mode is 68i cm⁻¹ at q = (1/2, 1/2, 1/2). It has 44% of its kinetic energy on Nb, 34% on O and 23% on Zr. O moves furthest. So in r²SCAN the crystal would distort at 0 K, but that functional can invent such a mode in a magnetic metal. In our test it gave a stable ferromagnet (hcp Co) a mode of about 250i cm⁻¹ in two codes, where PBEsol has a real one at 266 cm⁻¹.", "The sums over the modes don't count as values, since they need every mode to be real. With every imaginary mode, which is 1.3% of all, taken as a real one of the same size, the sums over the zone give a mean frequency of 308 cm⁻¹, a zero-point energy of 57.2 meV per atom, and at 298 K an entropy of 22.9 and a heat capacity of 20.3 J/(K·mol of atoms). The lowest gap in the spectrum runs from 597 to 642 cm⁻¹.", "It's calculated as a metal, without LO–TO splitting, so if the real crystal has a gap, the top of each band of modes may be too low.", "The forces are those of its calculated antiferromagnetic order at 0 K.", "The remaining notes are on the crystal's structure and ground state.", "Another structure of this formula, one from the Materials Project in space group C2/c, lies 19 meV per atom below the crystal.", "Against the structure on which the magnetic orders were first compared, the lowest one's relaxation shifts atoms by up to 0.05 Å."]}, "run_times": {"this_property": ["Our DFT code, r²SCAN single point, 92 runs (spin-polarised): from 40 s (24 atoms, 240 k-points) to 4.7 min (48 atoms, 120 k-points) on 16 vCPUs (AMD EPYC), summing to 4.4 h.", "phonopy, phonon spectrum and thermal properties from given force constants (12 atoms): 3 s on 4 vCPUs (AMD EPYC).", "phonopy, phonon density of states from given force constants (12 atoms): 2 s on 4 vCPUs (AMD EPYC).", "phonopy, phonon dispersion from given force constants (12 atoms): 1 s on 4 vCPUs (AMD EPYC).", "Together these used 71 vCPU-hours."]}}